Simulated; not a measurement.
{"formula": "Tl4Zn3F10", "space_group": "I4/mmm", "property": "electric field gradients and quadrupole couplings", "method": {"name": "r²SCAN", "program": "dft", "known_error": "In our tests on 74 crystals, 83 quadrupole couplings of various elements lay typically 10% from the measured ones, and within 25% four times in five, though small ones can be far off."}, "notes": ["The gradients are for atoms at rest. Vzz is the tensor's principal value of largest size. A coupling is the size of eQVzz/h, for the isotope's tabulated quadrupole moment Q (Stone, IAEA, INDC(NDS)-0833, 2021). A site's number counts its element's sites in the structure's order.", "Spin–orbit coupling is left out, which can move the gradients at and beside Tl. In our tests it moved some heavy elements' by next to nothing, and Bi's in Bi₂Se₃ by over half.", "We haven't compared a gradient at Tl1 and Tl2 with measurement, so the known error doesn't cover it.", "The remaining notes are on the crystal's structure and ground state.", "Without spin–orbit coupling, the gap in r²SCAN of a halide of Tl or Pb is typically about 10% too narrow.", "With spin–orbit coupling a gap in r²SCAN is usually too narrow, so it needn't be nearer the real one than the gap without."], "structure": {"cell": {"a": 4.113, "c": 30.446}, "sites": [["Tl", "4e", 0, 0, 0.2967], ["Tl", "4e", 0, 0, 0.4322], ["Zn", "2a", 0, 0, 0], ["Zn", "4e", 0, 0, 0.1355], ["F", "4c", 0, 0.5, 0], ["F", "4e", 0, 0, 0.0677], ["F", "4e", 0, 0, 0.2008], ["F", "8g", 0, 0.5, 0.1359]], "relaxed_in": "r²SCAN", "starting_structure": "a calculated one from the Alexandria database"}, "values": {"sites": {"Tl1": {"Vzz_1e21_V_per_m2": 0.69, "asymmetry": 0.0}, "Tl2": {"Vzz_1e21_V_per_m2": 0.22, "asymmetry": 0.0}, "Zn1": {"Vzz_1e21_V_per_m2": 0.107, "asymmetry": 0.0, "Vzz_axis": "along c (towards a neighbouring F)", "isotope": "67Zn", "quadrupole_coupling_size_MHz": 0.316, "highest_NQR_line_MHz": 0.095}, "Zn2": {"Vzz_1e21_V_per_m2": -1.76, "asymmetry": 0.0, "Vzz_axis": "along c (towards a neighbouring F)", "isotope": "67Zn", "quadrupole_coupling_size_MHz": 5.18, "highest_NQR_line_MHz": 1.56}, "F1": {"Vzz_1e21_V_per_m2": 9.4, "asymmetry": 0.0}, "F2": {"Vzz_1e21_V_per_m2": 9.31, "asymmetry": 0.0}, "F3": {"Vzz_1e21_V_per_m2": 4.99, "asymmetry": 0.0}, "F4": {"Vzz_1e21_V_per_m2": 8.38, "asymmetry": 0.05}}}, "ground_state": {"method": "r²SCAN", "program": "dft", "energy_above_hull_meV_per_atom": 0, "magnetic_order": "none"}, "run_times": {"this_property": ["r²SCAN single point with electric field gradients (17 atoms, 243 k-points): 24 s on 4 vCPUs (Intel Xeon)."]}}